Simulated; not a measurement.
{"formula": "GdMgAg", "space_group": "P-62m", "property": "Bader charges", "method": {"name": "r²SCAN, with Bader's analysis of the density", "program": "our DFT code", "known_error": "In our tests on over 100 crystals, our DFT code's and VASP's mean charges of an element differed by 0.01 e in the median, and by about 0.3 e at most, in perchlorates, where our DFT code's match a calculation with all the electrons."}, "notes": ["Sites are numbered by element in the order of the structure's list, and are given only where an element's atoms differ by 0.05 e or more.", "A Bader charge is not an oxidation state: in a salt it's usually smaller, and in an alloy it also counts how the atoms share the space.", "Our own script averages the atoms' charges, and gives any maximum of the density on a bond between two like atoms of a non-metal or metalloid to those atoms.", "Electrons between the atoms, as in an electride, count as an atom's unless the density has a maximum there.", "The remaining notes are on the crystal's structure and ground state.", "r²SCAN can choose the wrong magnetic order in a metal."], "caution": "The crystal's structure or ground state is in some doubt; see the notes after the results.", "structure": {"cell": {"a": 7.59, "c": 4.317}, "sites": [["Gd", "3f", 0.4153, 0, 0], ["Mg", "3g", 0.7588, 0, 0.5], ["Ag", "1a", 0, 0, 0], ["Ag", "2d", "1/3", "2/3", 0.5]], "relaxed_in": "r²SCAN", "starting_structure": "a calculated one from the Open Quantum Materials Database"}, "values": {"mean_charges_e": {"Gd": 1.32, "Mg": 1.22, "Ag": -2.54}, "charges_of_unlike_sites_e": {"Ag1": -2.99, "Ag2": -2.32}, "mean_basin_volumes_Å3": {"Gd": 21.8, "Mg": 9.7, "Ag": 40.2}}, "ground_state": {"method": "r²SCAN", "program": "our DFT code", "energy_above_hull_meV_per_atom": 0, "magnetic_order": "antiferromagnetic", "kind_of_order_is_decided_in_this_method": false}, "notes_on_the_results": {"notes": ["The remaining notes are on the crystal's structure and ground state.", "The magnetic order is undecided, since the lowest states are too close to rank with confidence.", "In its magnetic order, a distortion strains the crystal by up to 0.6% and shifts atoms by up to 0.02 Å, which is averaged out in the structure that is given."]}, "run_times": {"this_property": ["Our DFT code, r²SCAN single point with Bader charges (18 atoms, 288 k-points, spin-polarised): 4.8 min on 16 vCPUs (AMD EPYC)."]}}